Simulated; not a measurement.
{"material": "Zn(0001) on WSi₂(101) (molybdenum disilicide structure)", "family": "metal films on silicides and a germanide", "design": {"metal": "Zn(0001)", "substrate": "WSi2(101)"}, "interface": "Zn(0001) on WSi₂(101) (molybdenum disilicide structure)", "metal_structure": "hcp", "model": "A clean film on a clean face, at 0 K. It is strained to a common cell with at least six of its atoms to a layer, and never to a smaller one or a multiple of that, even where the two lattices match, so it usually meets the face at many different sites. The work of adhesion is the work to part them, or twice the metal's surface energy if that is less. The contact angle follows from it by the Young–Dupré equation.", "method": "r²SCAN+rVV10 with PAW at 450 eV, in the DFT code. The learned potential PET-MAD searched for the face's reconstruction and the film's placing, and DFT relaxed the lowest that it found, with the ceramic's lower half held and the film's outer layers rigid. There is no dipole correction. Each material's crystal and surface energy, and an insulator's band edges, were calculated once beforehand, and aren't among this design's timed runs.", "check_against_measurements": {"summary": "No measurement of wetting was found for these crystals, so the values are unchecked. On insulating oxides and halides, the same method's changes were 0.73 J/m² off, against 0.84 for predicting none.", "properties": {}}, "caution": "Some of these results are doubtful; see the notes after them.", "work_of_adhesion_J_per_m2": 1.15, "work_to_part_J_per_m2": 1.6, "work_to_part_before_sides_relax_J_per_m2": 2.38, "work_to_part_by_PET_MAD_J_per_m2": 1.58, "given_back_as_sides_relax_J_per_m2": {"film": 0.74, "ceramic": 0.04}, "contact_angle_degrees": 0, "metal_surface_energy_J_per_m2": 0.58, "ceramic_surface_energy_mean_of_both_faces_J_per_m2": 2.57, "first_layer_above_highest_ceramic_atom_angstrom": 1.84, "first_layer_to_nearest_ceramic_atom": {"Zn–Si": {"least_angstrom": 2.47, "mean_angstrom": 2.58, "film_atoms": 16, "film_atoms_near_the_least": 16, "near_means_within_angstrom": 0.35}, "Zn–W": {"least_angstrom": 2.68, "mean_angstrom": 3.14, "film_atoms": 16, "film_atoms_near_the_least": 8, "near_means_within_angstrom": 0.35}}, "in_the_top_angstrom_of_a_cell_of_the_bare_face": "1 Si and 1 W", "area_angstrom2": 94.6, "film_principal_strains": [0.0235, -0.0268], "angle_as_laid_between_film_shortest_in_plane_bond_and_face_shortest_repeat_degrees": 23.7, "k_mesh": [6, 1, 1], "crystals": ["WSi₂ is indexed in I4/mmm, with a = 3.205 Å, c = 7.796 Å, as DFT relaxed it. It started from the Crystallography Open Database's entry 1532195, which PET-MAD relaxed first."], "structure_relaxed_by_PET_MAD": {"cell_angstrom": [[-3.369, 2.996, 0.0], [-14.715, -14.98, 0.0], [0.0, 0.0, 28.244]], "elements": ["Si", "Si", "Si", "Si", "Si", "Si", "Si", "W", "W", "W", "W", "W", "W", "W", "Si", "Si", "Si", "Si", "Si", "Si", "Si", "Si", "Si", "Si", "Si", "Si", "Si", "Si", "W", "W", "W", "W", "W", "W", "W", "Si", "Si", "Si", "Si", "Si", "Si", "Si", "Si", "Si", "Si", "Si", "Si", "Si", "Si", "W", "W", "W", "W", "W", "W", "W", "Si", "Si", "Si", "Si", "Si", "Si", "Si", "Zn", "Zn", "Zn", "Zn", "Zn", "Zn", "Zn", "Zn", "Zn", "Zn", "Zn", "Zn", "Zn", "Zn", "Zn", "Zn", "Zn", "Zn", "Zn", "Zn", "Zn", "Zn", "Zn", "Zn", "Zn", "Zn", "Zn", "Zn", "Zn", "Zn", "Zn", "Zn", "Zn", "Zn", "Zn", "Zn", "Zn", "Zn", "Zn", "Zn", "Zn", "Zn", "Zn", "Zn", "Zn", "Zn", "Zn", "Zn", "Zn", "Zn", "Zn", "Zn", "Zn", "Zn", "Zn", "Zn", "Zn", "Zn", "Zn", "Zn", "Zn", "Zn", "Zn", "Zn"], "positions_angstrom": [[-16.841, -10.742, 5.5], [-12.332, -10.742, 5.5], [-10.053, -4.75, 5.5], [-11.192, -7.746, 5.5], [-5.544, -4.75, 5.5], [-3.265, 1.242, 5.5], [-4.405, -1.754, 5.5], [-14.621, -9.873, 6.45], [-10.112, -9.873, 6.45], [-7.833, -3.881, 6.45], [-8.973, -6.877, 6.45], [-6.694, -0.885, 6.45], [-15.76, -12.869, 6.45], [-2.185, -0.885, 6.45], [-13.538, -11.999, 7.328], [-12.398, -9.003, 7.328], [-6.75, -6.007, 7.328], [-11.259, -6.007, 7.328], [-5.611, -3.011, 7.328], [-18.047, -11.999, 7.328], [-4.471, -0.015, 7.328], [-15.788, -11.143, 8.339], [-11.28, -11.143, 8.339], [-9.001, -5.151, 8.339], [-10.14, -8.147, 8.339], [-7.862, -2.155, 8.339], [-2.213, 0.842, 8.339], [-3.353, -2.155, 8.339], [-13.527, -10.288, 9.342], [-12.387, -7.292, 9.342], [-6.739, -4.296, 9.342], [-7.878, -7.292, 9.342], [-5.6, -1.3, 9.342], [-14.666, -13.284, 9.342], [-4.46, 1.696, 9.342], [-12.414, -12.414, 10.329], [-11.282, -9.433, 10.328], [-9.005, -3.439, 10.345], [-10.13, -6.414, 10.332], [-4.491, -3.447, 10.315], [-16.933, -12.441, 10.334], [-3.347, -0.434, 10.334], [-14.655, -11.564, 11.29], [-13.518, -8.577, 11.321], [-7.859, -5.554, 11.338], [-9.011, -8.572, 11.297], [-6.737, -2.588, 11.314], [-1.084, 0.395, 11.332], [-5.594, 0.397, 11.308], [-13.547, -13.708, 12.246], [-12.411, -10.708, 12.299], [-10.141, -4.718, 12.287], [-11.272, -7.713, 12.242], [-5.619, -4.706, 12.279], [-3.348, 1.259, 12.319], [-4.48, -1.745, 12.235], [-14.689, -9.855, 13.213], [-10.18, -9.81, 13.195], [-7.93, -3.812, 13.264], [-9.041, -6.838, 13.143], [-6.755, -0.884, 13.199], [-15.838, -12.811, 13.175], [-2.276, -0.904, 13.229], [-4.995, 1.67, 15.693], [-5.758, 3.932, 15.092], [-6.541, -0.982, 15.861], [-7.783, 2.517, 14.55], [-9.707, -2.289, 14.84], [-8.669, 0.004, 14.573], [-11.417, -4.212, 15.394], [-12.304, -1.803, 15.348], [-13.301, -5.887, 15.803], [-14.29, -3.528, 14.706], [-14.75, -7.93, 15.156], [-15.668, -5.68, 14.554], [-16.79, -9.267, 14.478], [-17.372, -7.219, 15.79], [-17.838, -11.682, 14.619], [-18.785, -9.388, 15.944], [-6.814, 0.708, 18.007], [-7.564, 3.001, 17.323], [-8.803, -0.911, 17.039], [-9.383, 1.294, 18.206], [-10.446, -2.857, 17.345], [-11.263, -0.418, 17.927], [-12.249, -4.787, 18.046], [-13.043, -2.322, 17.988], [-14.131, -6.716, 18.11], [-14.87, -4.282, 17.364], [-15.94, -8.677, 17.385], [-16.694, -6.154, 18.089], [-17.84, -10.473, 18.145], [-18.637, -8.025, 18.106], [-5.049, 2.68, 18.115], [-20.719, -9.874, 17.47], [-5.325, 1.199, 20.373], [-6.09, 3.633, 20.373], [-7.164, -0.674, 20.373], [-7.929, 1.761, 20.373], [-9.003, -2.546, 20.373], [-9.768, -0.112, 20.373], [-10.843, -4.419, 20.373], [-11.608, -1.984, 20.373], [-12.682, -6.291, 20.373], [-13.447, -3.857, 20.373], [-14.521, -8.164, 20.373], [-15.286, -5.73, 20.373], [-16.361, -10.036, 20.373], [-17.126, -7.602, 20.373], [-18.2, -11.909, 20.373], [-18.965, -9.475, 20.373], [-6.806, 0.762, 22.744], [-7.571, 3.196, 22.744], [-8.645, -1.11, 22.744], [-9.41, 1.324, 22.744], [-10.484, -2.983, 22.744], [-11.25, -0.549, 22.744], [-12.324, -4.856, 22.744], [-13.089, -2.421, 22.744], [-14.163, -6.728, 22.744], [-14.928, -4.294, 22.744], [-16.003, -8.601, 22.744], [-16.768, -6.166, 22.744], [-17.842, -10.473, 22.744], [-18.607, -8.039, 22.744], [-4.966, 2.635, 22.744], [-20.446, -9.912, 22.744]]}, "structure_relaxed_by_DFT": {"cell_angstrom": [[-3.369, 2.996, 0.0], [-14.715, -14.98, 0.0], [0.0, 0.0, 28.244]], "elements": ["Si", "Si", "Si", "Si", "Si", "Si", "Si", "W", "W", "W", "W", "W", "W", "W", "Si", "Si", "Si", "Si", "Si", "Si", "Si", "Si", "Si", "Si", "Si", "Si", "Si", "Si", "W", "W", "W", "W", "W", "W", "W", "Si", "Si", "Si", "Si", "Si", "Si", "Si", "Si", "Si", "Si", "Si", "Si", "Si", "Si", "W", "W", "W", "W", "W", "W", "W", "Si", "Si", "Si", "Si", "Si", "Si", "Si", "Zn", "Zn", "Zn", "Zn", "Zn", "Zn", "Zn", "Zn", "Zn", "Zn", "Zn", "Zn", "Zn", "Zn", "Zn", "Zn", "Zn", "Zn", "Zn", "Zn", "Zn", "Zn", "Zn", "Zn", "Zn", "Zn", "Zn", "Zn", "Zn", "Zn", "Zn", "Zn", "Zn", "Zn", "Zn", "Zn", "Zn", "Zn", "Zn", "Zn", "Zn", "Zn", "Zn", "Zn", "Zn", "Zn", "Zn", "Zn", "Zn", "Zn", "Zn", "Zn", "Zn", "Zn", "Zn", "Zn", "Zn", "Zn", "Zn", "Zn", "Zn", "Zn", "Zn", "Zn"], "positions_angstrom": [[-16.841, -10.742, 5.5], [-12.332, -10.742, 5.5], [-10.053, -4.75, 5.5], [-11.192, -7.746, 5.5], [-5.544, -4.75, 5.5], [-3.265, 1.242, 5.5], [-4.405, -1.754, 5.5], [-14.621, -9.873, 6.45], [-10.112, -9.873, 6.45], [-7.833, -3.881, 6.45], [-8.973, -6.877, 6.45], [-6.694, -0.885, 6.45], [-15.76, -12.869, 6.45], [-2.185, -0.885, 6.45], [-13.538, -11.999, 7.328], [-12.398, -9.003, 7.328], [-6.75, -6.007, 7.328], [-11.259, -6.007, 7.328], [-5.611, -3.011, 7.328], [-18.047, -11.999, 7.328], [-4.471, -0.015, 7.328], [-15.788, -11.143, 8.339], [-11.28, -11.143, 8.339], [-9.001, -5.151, 8.339], [-10.14, -8.147, 8.339], [-7.862, -2.155, 8.339], [-2.213, 0.842, 8.339], [-3.353, -2.155, 8.339], [-13.527, -10.288, 9.342], [-12.387, -7.292, 9.342], [-6.739, -4.296, 9.342], [-7.878, -7.292, 9.342], [-5.6, -1.3, 9.342], [-14.666, -13.284, 9.342], [-4.46, 1.696, 9.342], [-12.409, -12.419, 10.328], [-11.276, -9.435, 10.327], [-9.004, -3.443, 10.343], [-10.125, -6.418, 10.34], [-4.49, -3.446, 10.314], [-16.93, -12.436, 10.326], [-3.347, -0.438, 10.326], [-14.664, -11.571, 11.309], [-13.526, -8.561, 11.312], [-7.87, -5.564, 11.362], [-9.017, -8.57, 11.316], [-6.754, -2.572, 11.303], [-1.101, 0.417, 11.305], [-5.614, 0.383, 11.324], [-13.563, -13.71, 12.221], [-12.433, -10.698, 12.281], [-10.156, -4.72, 12.298], [-11.283, -7.714, 12.223], [-5.646, -4.689, 12.242], [-3.386, 1.286, 12.272], [-4.504, -1.745, 12.205], [-14.699, -9.835, 13.173], [-10.201, -9.818, 13.206], [-7.927, -3.767, 13.229], [-9.061, -6.85, 13.208], [-6.779, -0.888, 13.228], [-15.856, -12.824, 13.163], [-2.316, -0.866, 13.149], [-4.876, 1.671, 15.494], [-5.753, 3.976, 15.097], [-6.666, -0.139, 15.618], [-7.707, 2.412, 14.622], [-9.669, -2.276, 14.89], [-8.88, 0.079, 14.453], [-11.301, -4.158, 15.463], [-12.318, -1.898, 15.179], [-13.394, -5.573, 15.59], [-14.499, -3.389, 14.57], [-14.699, -7.879, 15.359], [-15.685, -5.695, 14.493], [-16.696, -9.404, 14.592], [-17.244, -7.229, 15.612], [-18.0, -11.669, 14.486], [-19.079, -8.848, 15.532], [-7.115, 1.128, 17.836], [-7.872, 3.559, 17.774], [-8.908, -0.644, 16.922], [-9.691, 1.645, 17.865], [-10.747, -2.459, 17.401], [-11.531, -0.064, 17.655], [-12.578, -4.378, 17.83], [-13.352, -1.93, 17.754], [-14.434, -6.311, 17.788], [-15.15, -3.861, 17.541], [-16.26, -8.207, 17.779], [-17.016, -5.734, 17.743], [-18.138, -10.09, 17.839], [-18.936, -7.648, 17.814], [-5.266, 3.06, 17.759], [-20.836, -9.501, 17.28], [-5.598, 1.601, 20.064], [-6.363, 4.035, 20.064], [-7.438, -0.272, 20.064], [-8.202, 2.162, 20.064], [-9.277, -2.144, 20.064], [-10.042, 0.29, 20.064], [-11.116, -4.017, 20.064], [-11.881, -1.583, 20.064], [-12.956, -5.89, 20.064], [-13.72, -3.455, 20.064], [-14.795, -7.762, 20.064], [-15.56, -5.328, 20.064], [-16.634, -9.635, 20.064], [-17.399, -7.2, 20.064], [-18.474, -11.507, 20.064], [-19.239, -9.073, 20.064], [-7.079, 1.164, 22.434], [-7.844, 3.598, 22.434], [-8.919, -0.709, 22.434], [-9.684, 1.726, 22.434], [-10.758, -2.581, 22.434], [-11.523, -0.147, 22.434], [-12.597, -4.454, 22.434], [-13.362, -2.02, 22.434], [-14.437, -6.326, 22.434], [-15.202, -3.892, 22.434], [-16.276, -8.199, 22.434], [-17.041, -5.765, 22.434], [-18.115, -10.072, 22.434], [-18.88, -7.637, 22.434], [-5.24, 3.036, 22.434], [-20.72, -9.51, 22.434]]}, "work_of_adhesion_is_capped": "The calculated work to part is larger than the metal's own work of cohesion, so the work of adhesion is the latter. The work to part is the interface's, and a margin of under about 0.1 J/m² doesn't settle which would break first.", "notes_on_the_results": {"warnings": ["The first layer's atoms have moved sideways against one another by 0.6 Å in rms, so that layer has turned or rearranged under the rest of the film, and the results are for that structure. In PET-MAD this placing takes 1.58 J/m² to part, against a median of 1.55 for all 16."]}, "run_times": ["search of a film's placings with PET-MAD (127 atoms): 182 s on 16 vCPUs (AMD EPYC).", "r²SCAN+rVV10 relaxation of a slab, 5 runs (63 to 127 atoms): 91 to 1,212 s each on 16 vCPUs (AMD EPYC, Intel Xeon)."]}